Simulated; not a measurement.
{"formula": "CsLiSO4", "space_group": "Pnma", "property": "relaxed structure and ground state", "method": {"name": "BLYP", "program": "dft", "in_general": "The crystal is relaxed with density functional theory in a plane-wave PAW code, using BLYP, a GGA functional, with spin. DFT starts from a learned potential's guess (PET-MAD or PET-OMat) where that lies near the starting structure, and from the starting structure too where the guess goes far. A few collinear magnetic orders are tried wherever a moment survives, and the relaxation keeps the starting symmetry unless such an order lowers it. All this is at 0 K, for perfectly ordered crystals, without zero-point energy, spin–orbit coupling, a Hubbard U or long-range dispersion forces."}, "values": {"volume_Å3_per_atom": 17.78, "density_g_per_cm3": 3.15, "formation_energy_eV_per_atom": -1.873, "band_gap_eV": 5.0, "least_direct_gap_eV": 5.0, "magnetic_order": "none"}, "structure": {"cell": {"a": 9.168, "b": 5.57, "c": 9.749}, "sites": [["Cs", "4c", 0.0108, 0.25, 0.203], ["Li", "4c", 0.334, 0.25, 0.9083], ["S", "4c", 0.2072, 0.25, 0.5774], ["O", "4c", 0.0461, 0.25, 0.6009], ["O", "4c", 0.2859, 0.25, 0.7122], ["O", "8d", 0.2483, 0.5305, -0.0026]], "relaxed_in": "BLYP", "starting_structure": "a measured one from the Crystallography Open Database", "before_relaxation": {"space_group": "Pnma", "cell": {"a": 8.82, "b": 5.456, "c": 9.456}, "sites": [["Cs", "4c", 0.0015, 0.25, 0.2157], ["Li", "4c", 0.331, 0.25, 0.916], ["S", "4c", 0.204, 0.25, 0.5831], ["O", "4c", 0.0412, 0.25, 0.594], ["O", "4c", 0.2632, 0.25, 0.726], ["O", "8d", 0.2391, 0.5325, 0.0101]]}}, "measured": ["Measured at an unlisted temperature: a = 8.820 Å, b = 5.456 Å and c = 9.456 Å (Doklady Akademii Nauk SSSR 247, 1384, 1979; COD 1530212). The relaxed volume is 9.4% larger. In the measured cell, the relaxed fractional coordinates put every atom within 0.24 Å of its measured place."], "notes_on_the_results": {"notes": ["Relaxed CsLiSO₄: space group Pnma, 28 atoms in the primitive cell, 17.78 Å³ per atom, 3.15 g/cm³", "Neighbours: Cs has 13 O at 3.31 to 3.98 Å and 2 Li at 3.71 Å [2 more O at 4.09 Å]. Li has 4 O (3 at 1.95 and 1 at 1.96 Å) [LiO₄ tetrahedron, angles 100 to 115°]. S has 4 O (1 at 1.49, 1 at 1.50 and 2 at 1.51 Å). O1 has 1 S at 1.49 Å, 1 Li at 1.95 Å and 2 Cs at 3.42 Å. O2 has 1 S at 1.50 Å, 1 Li at 1.96 Å and 2 Cs at 3.35 Å. O3 has 1 S at 1.51 Å, 1 Li at 1.95 Å and 3 Cs (1 at 3.31, 1 at 3.35 and 1 at 3.82 Å). The shortest Cs–S distance is 3.90 Å.", "DFT ends in this structure both from the starting structure and from a learned potential's guess.", "Formation energy: −1.873 eV per atom, from bcc Cs (space group Im-3m), bcc Li (space group Im-3m), orthorhombic S₈ (space group Fddd) and O₂ molecules.", "Magnetism: no moments survive from a start with parallel spins.", "Band gap (BLYP): 5.00 eV, direct, at Γ."]}, "run_times": {"this_calculation": ["The learned potential PET-MAD, first guess at the structure, which DFT may not use (28 atoms): 19 s on 4 vCPUs (Intel Xeon).", "BLYP single point, 3 runs (28 atoms): from 15 s (90 k-points) to 20 s (24 k-points, spin-polarised) on 4 vCPUs (AMD EPYC), summing to 53 s.", "BLYP relaxation, 2 runs (28 atoms): 61 s (16 k-points, 10 steps) and 3.9 min (24 k-points, 17 steps) on 4 vCPUs.", "BLYP relaxation (28 atoms, 24 k-points, 2 steps): 11 s on 16 vCPUs (Intel Xeon).", "BLYP single point with band energies (28 atoms, 24 k-points, bands at 58 k-points): 10 s on 16 vCPUs (AMD EPYC).", "BLYP single point with band energies (28 atoms, 24 k-points, bands at 4 k-points): 9 s on 4 vCPUs (AMD EPYC).", "Together these used 31 vCPU-minutes."]}}